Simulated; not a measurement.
{"series": "decomposition of an adsorbed fragment, as a guest atom changes (reaction: SiH₂Cl* → SiH₂* + Cl*; crystal: Si; face: (001)-2×1; cover of the other sites: none; other atom's group: Cl; at the two atoms of one dimer (Si–SiH₂Cl and Si–Cl))", "what_changes": "a guest atom", "about": "These values are gathered from the members' own records, and the series may have further members that aren't given here. A pair of members is compared in the methods that have both. The methods disagree on it if two put it in opposite orders, each by more than any stated margin, and it's otherwise too close to tell if one is within that margin. Signs are counted likewise. A percentage is null where the mean size is within the margin. Agreement between methods doesn't show that they're right.", "quantities": [{"quantity": "the barrier from the lowest earlier minimum on the surface to the saddle, in eV", "methods_and_checks": ["Plane-wave PAW DFT on slabs in the DFT code, with no zero-point terms. A learned potential proposed the structures, r²SCAN+rVV10 converged them, and any other method is a single point on those. This sort of step missed our check against measurements. Against a barrier that we estimated from the measured lifetime of SiH₃ on Si(001) and an assumed prefactor, with zero-point terms added and the lowest of our mechanisms, r²SCAN+rVV10 was 0.34 eV too low (36% of its size). On the same structures the error was 0.34 eV (37%) in HSE06-D3(BJ), 0.53 eV (56%) in rev-vdW-DF2, 0.40 eV (43%) in RPBE. RPBE has no dispersion term, so can put a state that dispersion binds, as it does a large adsorbed molecule, far too high. The methods' agreement is therefore also counted without it."], "members": [{"member": "none", "note": "Its own record lists a doubt.", "r²SCAN+rVV10": 0.56, "HSE06-D3(BJ)": 0.55, "rev-vdW-DF2": 0.49, "RPBE": 0.72}, {"member": "with one C atom in the nearest like top site that isn't bonded to the site", "note": "Its own record lists a doubt.", "r²SCAN+rVV10": 0.62, "HSE06-D3(BJ)": 0.63, "rev-vdW-DF2": 0.55, "RPBE": 0.78}, {"member": "with one C atom just under the site", "note": "Its own record lists a doubt. ", "r²SCAN+rVV10": 0.9, "HSE06-D3(BJ)": 0.91, "rev-vdW-DF2": 0.84, "RPBE": 0.94}, {"member": "with one Ge atom in the nearest like top site that isn't bonded to the site", "note": "Its own record lists a doubt.", "r²SCAN+rVV10": 0.56, "HSE06-D3(BJ)": 0.57, "rev-vdW-DF2": 0.49, "RPBE": 0.69}, {"member": "with one Ge atom just under the site", "note": "Its own record lists a doubt.", "r²SCAN+rVV10": 0.58, "HSE06-D3(BJ)": 0.57, "rev-vdW-DF2": 0.5, "RPBE": 0.72}, {"member": "with one P atom in the nearest like top site that isn't bonded to the site", "note": "Its own record lists a doubt. ", "r²SCAN+rVV10": 0.67, "HSE06-D3(BJ)": 0.69, "rev-vdW-DF2": 0.6, "RPBE": 0.83}, {"member": "with one P atom just under the site", "r²SCAN+rVV10": 0.22, "HSE06-D3(BJ)": 0.23, "rev-vdW-DF2": 0.18, "RPBE": 0.38}], "agreement": {"margin": 0.03, "all methods but RPBE": {"on_each_member's_sign": {"agree": 7, "disagree": 0}, "on_each_pair's_order": {"agree": 18, "disagree": 0, "too_close_to_tell": 3}}, "all methods": {"on_each_member's_sign": {"agree": 7, "disagree": 0}, "on_each_pair's_order": {"agree": 18, "disagree": 0, "too_close_to_tell": 3}}, "HSE06-D3(BJ) against r²SCAN+rVV10": {"on_each_member's_sign": {"agree": 7, "disagree": 0}, "on_each_pair's_order": {"agree": 18, "disagree": 0, "too_close_to_tell": 3}, "mean_difference": 0.00571, "mean_absolute_difference_as_percent_of_the_mean_size": 1.9, "mean_absolute_difference_in_changes_between_members_as_percent_of_their_mean_size": 5.6}, "rev-vdW-DF2 against r²SCAN+rVV10": {"on_each_member's_sign": {"agree": 7, "disagree": 0}, "on_each_pair's_order": {"agree": 18, "disagree": 0, "too_close_to_tell": 3}, "mean_difference": -0.0657, "mean_absolute_difference_as_percent_of_the_mean_size": 11.2, "mean_absolute_difference_in_changes_between_members_as_percent_of_their_mean_size": 6.0}, "RPBE against r²SCAN+rVV10": {"on_each_member's_sign": {"agree": 7, "disagree": 0}, "on_each_pair's_order": {"agree": 18, "disagree": 0, "too_close_to_tell": 3}, "mean_difference": 0.136, "mean_absolute_difference_as_percent_of_the_mean_size": 23.1, "mean_absolute_difference_in_changes_between_members_as_percent_of_their_mean_size": 19.0}}}, {"quantity": "the largest rise on the whole way from the reactants to the products, any desorption included, in eV", "methods_and_checks": ["Plane-wave PAW DFT on slabs in the DFT code, with no zero-point terms. A learned potential proposed the structures, r²SCAN+rVV10 converged them, and any other method is a single point on those. This sort of step missed our check against measurements. Against a barrier that we estimated from the measured lifetime of SiH₃ on Si(001) and an assumed prefactor, with zero-point terms added and the lowest of our mechanisms, r²SCAN+rVV10 was 0.34 eV too low (36% of its size). On the same structures the error was 0.34 eV (37%) in HSE06-D3(BJ), 0.53 eV (56%) in rev-vdW-DF2, 0.40 eV (43%) in RPBE. RPBE has no dispersion term, so can put a state that dispersion binds, as it does a large adsorbed molecule, far too high. The methods' agreement is therefore also counted without it."], "members": [{"member": "none", "note": "Its own record lists a doubt.", "r²SCAN+rVV10": 0.56, "HSE06-D3(BJ)": 0.55, "rev-vdW-DF2": 0.49, "RPBE": 0.72}, {"member": "with one C atom in the nearest like top site that isn't bonded to the site", "note": "Its own record lists a doubt.", "r²SCAN+rVV10": 0.62, "HSE06-D3(BJ)": 0.63, "rev-vdW-DF2": 0.55, "RPBE": 0.78}, {"member": "with one C atom just under the site", "note": "Its own record lists a doubt. ", "r²SCAN+rVV10": 0.9, "HSE06-D3(BJ)": 0.91, "rev-vdW-DF2": 0.84, "RPBE": 0.94}, {"member": "with one Ge atom in the nearest like top site that isn't bonded to the site", "note": "Its own record lists a doubt.", "r²SCAN+rVV10": 0.56, "HSE06-D3(BJ)": 0.57, "rev-vdW-DF2": 0.49, "RPBE": 0.69}, {"member": "with one Ge atom just under the site", "note": "Its own record lists a doubt.", "r²SCAN+rVV10": 0.58, "HSE06-D3(BJ)": 0.57, "rev-vdW-DF2": 0.5, "RPBE": 0.72}, {"member": "with one P atom in the nearest like top site that isn't bonded to the site", "note": "Its own record lists a doubt. ", "r²SCAN+rVV10": 0.67, "HSE06-D3(BJ)": 0.69, "rev-vdW-DF2": 0.6, "RPBE": 0.83}, {"member": "with one P atom just under the site", "r²SCAN+rVV10": 0.22, "HSE06-D3(BJ)": 0.23, "rev-vdW-DF2": 0.18, "RPBE": 0.38}], "agreement": {"margin": 0.03, "all methods but RPBE": {"on_each_member's_sign": {"agree": 7, "disagree": 0}, "on_each_pair's_order": {"agree": 18, "disagree": 0, "too_close_to_tell": 3}}, "all methods": {"on_each_member's_sign": {"agree": 7, "disagree": 0}, "on_each_pair's_order": {"agree": 18, "disagree": 0, "too_close_to_tell": 3}}, "HSE06-D3(BJ) against r²SCAN+rVV10": {"on_each_member's_sign": {"agree": 7, "disagree": 0}, "on_each_pair's_order": {"agree": 18, "disagree": 0, "too_close_to_tell": 3}, "mean_difference": 0.00571, "mean_absolute_difference_as_percent_of_the_mean_size": 1.9, "mean_absolute_difference_in_changes_between_members_as_percent_of_their_mean_size": 5.6}, "rev-vdW-DF2 against r²SCAN+rVV10": {"on_each_member's_sign": {"agree": 7, "disagree": 0}, "on_each_pair's_order": {"agree": 18, "disagree": 0, "too_close_to_tell": 3}, "mean_difference": -0.0657, "mean_absolute_difference_as_percent_of_the_mean_size": 11.2, "mean_absolute_difference_in_changes_between_members_as_percent_of_their_mean_size": 6.0}, "RPBE against r²SCAN+rVV10": {"on_each_member's_sign": {"agree": 7, "disagree": 0}, "on_each_pair's_order": {"agree": 18, "disagree": 0, "too_close_to_tell": 3}, "mean_difference": 0.136, "mean_absolute_difference_as_percent_of_the_mean_size": 23.1, "mean_absolute_difference_in_changes_between_members_as_percent_of_their_mean_size": 19.0}}}, {"quantity": "the reaction energy, in eV", "methods_and_checks": ["Plane-wave PAW DFT on slabs in the DFT code, with no zero-point terms. A learned potential proposed the structures, r²SCAN+rVV10 converged them, and any other method is a single point on those. This sort of step missed our check against measurements. Against a barrier that we estimated from the measured lifetime of SiH₃ on Si(001) and an assumed prefactor, with zero-point terms added and the lowest of our mechanisms, r²SCAN+rVV10 was 0.34 eV too low (36% of its size). On the same structures the error was 0.34 eV (37%) in HSE06-D3(BJ), 0.53 eV (56%) in rev-vdW-DF2, 0.40 eV (43%) in RPBE. RPBE has no dispersion term, so can put a state that dispersion binds, as it does a large adsorbed molecule, far too high. The methods' agreement is therefore also counted without it."], "members": [{"member": "none", "note": "Its own record lists a doubt.", "r²SCAN+rVV10": -0.8, "HSE06-D3(BJ)": -0.75, "rev-vdW-DF2": -0.69, "RPBE": -0.65}, {"member": "with one C atom in the nearest like top site that isn't bonded to the site", "note": "Its own record lists a doubt.", "r²SCAN+rVV10": -0.68, "HSE06-D3(BJ)": -0.6, "rev-vdW-DF2": -0.56, "RPBE": -0.51}, {"member": "with one C atom just under the site", "note": "Its own record lists a doubt.", "r²SCAN+rVV10": -1.17, "HSE06-D3(BJ)": -1.11, "rev-vdW-DF2": -1.01, "RPBE": -1.11}, {"member": "with one Ge atom in the nearest like top site that isn't bonded to the site", "note": "Its own record lists a doubt.", "r²SCAN+rVV10": -0.8, "HSE06-D3(BJ)": -0.73, "rev-vdW-DF2": -0.69, "RPBE": -0.68}, {"member": "with one Ge atom just under the site", "note": "Its own record lists a doubt.", "r²SCAN+rVV10": -0.84, "HSE06-D3(BJ)": -0.79, "rev-vdW-DF2": -0.75, "RPBE": -0.72}, {"member": "with one P atom in the nearest like top site that isn't bonded to the site", "note": "Its own record lists a doubt.", "r²SCAN+rVV10": -0.83, "HSE06-D3(BJ)": -0.76, "rev-vdW-DF2": -0.7, "RPBE": -0.69}, {"member": "with one P atom just under the site", "r²SCAN+rVV10": -0.97, "HSE06-D3(BJ)": -0.89, "rev-vdW-DF2": -0.86, "RPBE": -0.78}], "agreement": {"margin": 0.03, "all methods but RPBE": {"on_each_member's_sign": {"agree": 7, "disagree": 0}, "on_each_pair's_order": {"agree": 17, "disagree": 0, "too_close_to_tell": 4}}, "all methods": {"on_each_member's_sign": {"agree": 7, "disagree": 0}, "on_each_pair's_order": {"agree": 17, "disagree": 0, "too_close_to_tell": 4}}, "HSE06-D3(BJ) against r²SCAN+rVV10": {"on_each_member's_sign": {"agree": 7, "disagree": 0}, "on_each_pair's_order": {"agree": 17, "disagree": 0, "too_close_to_tell": 4}, "mean_difference": 0.0657, "mean_absolute_difference_as_percent_of_the_mean_size": 7.6, "mean_absolute_difference_in_changes_between_members_as_percent_of_their_mean_size": 8.6}, "rev-vdW-DF2 against r²SCAN+rVV10": {"on_each_member's_sign": {"agree": 7, "disagree": 0}, "on_each_pair's_order": {"agree": 17, "disagree": 0, "too_close_to_tell": 4}, "mean_difference": 0.119, "mean_absolute_difference_as_percent_of_the_mean_size": 13.6, "mean_absolute_difference_in_changes_between_members_as_percent_of_their_mean_size": 14.1}, "RPBE against r²SCAN+rVV10": {"on_each_member's_sign": {"agree": 7, "disagree": 0}, "on_each_pair's_order": {"agree": 17, "disagree": 0, "too_close_to_tell": 4}, "mean_difference": 0.136, "mean_absolute_difference_as_percent_of_the_mean_size": 15.6, "mean_absolute_difference_in_changes_between_members_as_percent_of_their_mean_size": 28.1}}}]}